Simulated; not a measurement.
{"step": "CH3F* → CH3* + F*", "face": "C54-TiSi₂(111)", "about": "Part of a network of reactions for the thermal atomic layer deposition of TiSi2 on itself. The slab was cut from the crystal at rev-vdW-DF2's lattice (a = 4.805, b = 8.267, c = 8.541 Å), and is 6.9 Å thick, with its lowest 42% of atoms held and Si outermost. In rev-vdW-DF2 it had the lowest surface energy of 26 endings of 9 low-index faces that aren't polar, each in its smallest cell, at chemical potentials midway between those of the film's equilibria with its two neighbouring solids. In rev-vdW-DF2's tests of this slab with Cl, CO and an adatom, a finer k-mesh than the energies' moved an energy of adsorption by up to 0.01 eV (1.1%), a wider cell (where the site was the same) by 0.006 eV (0.5%), and more held layers by 0.04 eV (3.5%), where the percentages are of those energies' mean size. The film is taken to be this form of the crystal, though it may grow in another, or be amorphous.", "method": "Plane-wave PAW DFT in our DFT code. rev-vdW-DF2 made the structures and vibrations, from starts that learned potentials proposed, and r²SCAN+rVV10, optB88-vdW and RPBE are single points on those structures. optB88-vdW is close kin to rev-vdW-DF2, so their agreement shows little, and RPBE has no dispersion, so it binds large fragments too weakly. A star marks what is adsorbed. Each fragment is alone in its cell on a clean face, where a film that grows is crowded and rough. Energies are electronic, with no zero-point energy unless they say so. The slab is Ti24Si48, with its lowest 30 atoms held, in a cell of 1.36 nm² by 25 Å, with a dipole correction. Its k-mesh is 2×2 shifted for structures and 3×3 for energies, which are extrapolated from a Gaussian smearing of 0.2 eV. Each energy had a search for lower electronic states. rev-vdW-DF2's also tested for a magnet, and the other methods have spin only where it found one. Wavenumbers are with the slab held still, so by the reduced mass the stretch of a bond to one of its atoms is too low, by up to about half where that atom is much the lighter. Reactants and products are each at their lowest found, and apart, from runs that aren't among those timed here. Free molecules and solids were relaxed in rev-vdW-DF2 too, in cells and meshes of their own, and each method has one cutoff for them and the slab. Atoms count as bonded within 1.22 times the sum of their covalent radii plus 0.1 Å, and hollows of different stacking aren't told apart.", "search": "The learned potential PET-MAD began 18 scans and 40 guesses with the bonds half made, and refined the lowest, which it also tried at 24 other places. Another learned potential climbed from 32 copies of the lowest tops. DFT tried 3 of the lowest paths, and a lower one may exist. Moves between sites and conformers are taken to be faster than the step. One calculator jumped between all these structures, which is the likely cause of any warning on its trajectory's energy.", "known_errors": ["Against 15 barriers of small molecules on Ru, Rh, Ir and NiAl, derived from measurements (three are those of functionals that match molecular beams, one of them RPBE), the mean absolute error was 0.41 eV (46% of the mean size) in rev-vdW-DF2, 0.50 (55%) in r²SCAN+rVV10, 0.35 (39%) in optB88-vdW and 0.16 (18%) in RPBE. On average rev-vdW-DF2 put the 7 from the gas 0.56 eV (77%) too low, the 5 splittings on the surface 0.29 eV (31%) too low and the 3 recombinations 0.28 eV (22%) too high. In rev-vdW-DF2, 29 differences between them of over 0.2 eV (0.87 on average) were 58% off, and 86% had the right sign. So rev-vdW-DF2 missed our pass mark (0.2 eV and 25%, with differences under 50% off and 85% right in sign). RPBE met it. Trends between faces are barely tested. No measured case had a halogen, a precursor or a large ligand, or was on Mo or a silicide.", "A random 162 steps were searched again on PET-MAD alone, about three times as hard and from another seed. In rev-vdW-DF2 its top was over 0.1 eV lower (about 14% of a typical barrier) in 24, and that much higher in 11. Only 10 of the lower ones were converged saddles that lead to the products, and those were at most 0.5 eV lower.", "As a test of the program alone, VASP made r²SCAN+rVV10 single points on the same structures for 1099 steps of smaller fragments without spin. Its barriers differed from our DFT code's by a mean 0.004 eV (0.6% of their mean size), and by at most 0.03."], "outcome": "The top is a saddle that was converged on DFT's forces, with a negative curvature along its mode. DFT relaxations from its two sides gave the structures before and after it. Those could stop at 0.05 eV/Å, so either may be a shelf and no true minimum.", "top_above_the_reactants_eV": {"rev-vdW-DF2": 0.85, "r²SCAN+rVV10": 0.91, "optB88-vdW": 0.83, "RPBE": 0.91, "range": "0.08 eV, 9% of their mean size (0.08 eV without RPBE)"}, "top_above_the_free_molecule_eV": {"rev-vdW-DF2": 0.66, "r²SCAN+rVV10": 0.7, "optB88-vdW": 0.6, "RPBE": 0.97, "range": "0.37 eV, 51% of their mean size (0.10 eV without RPBE)", "signs": "agree"}, "reaction_energy_eV": {"rev-vdW-DF2": -1.77, "r²SCAN+rVV10": -1.91, "optB88-vdW": -1.76, "RPBE": -1.61, "range": "0.30 eV, 17% of their mean size (0.15 eV without RPBE)", "signs": "agree"}, "rates": {"about": "By transition-state theory, at kT/h over the highest in free energy of the top and the two sides, with no tunnelling, diffusion or count of equivalent paths. Where two fragments meet, a constant is per site, and is to be multiplied by both coverages. The adsorbate's atoms vibrate harmonically on a rigid slab, with imaginary modes and those under 50 cm⁻¹ raised to that, which understates the entropy of what is loosely bound.", "°C": [200, 300, 400], "forward": {"rev-vdW-DF2_zero_point_change_to_the_top_eV": -0.1, "rev-vdW-DF2_prefactor_over_the_top_at_300_°C_per_s": "1.3e+12", "log10_rate_constant_per_s": {"rev-vdW-DF2": [4.0, 5.5, 6.5], "r²SCAN+rVV10": [3.4, 5.0, 6.1], "optB88-vdW": [4.3, 5.7, 6.7], "RPBE": [3.4, 5.0, 6.1], "range": [0.9, 0.7, 0.6], "range_without_RPBE": [0.9, 0.7, 0.6]}}, "backward": {"rev-vdW-DF2_zero_point_change_to_the_top_eV": -0.03, "rev-vdW-DF2_prefactor_over_the_top_at_300_°C_per_s": "1.5e+14", "log10_rate_constant_per_s": {"rev-vdW-DF2": [-13.5, -8.6, -5.1], "r²SCAN+rVV10": [-15.6, -10.3, -6.6], "optB88-vdW": [-13.1, -8.3, -4.9], "RPBE": [-12.4, -7.7, -4.4], "range": [3.2, 2.6, 2.2], "range_without_RPBE": [2.5, 2.0, 1.7]}}, "from_the_gas": {"about": "Of an ideal gas that is trapped at every collision, and then either leaves or takes this step, on 15 sites a nm².", "collisions_per_site_and_s_at_10_Pa": [14000.0, 13000.0, 12000.0], "log10_chance_per_collision": {"rev-vdW-DF2": [-8.3, -7.0, -6.0], "r²SCAN+rVV10": [-8.8, -7.4, -6.3], "optB88-vdW": [-7.6, -6.4, -5.5], "RPBE": [-11.6, -9.7, -8.3], "range": [4.0, 3.3, 2.8], "range_without_RPBE": [1.2, 1.0, 0.8]}}}, "in_rev-vdW-DF2": {"apart": {"CH3F*": "no bond to the slab", "CH3*": "C to 1 Si", "F*": "F to 1 Si"}, "along_the_path": {"before": {"eV_against_the_top_on_the_structures_mesh": -0.82, "parting_C1–F5_Å": 1.41, "bonded": "no bond to the slab"}, "top": {"eV_against_the_top_on_the_structures_mesh": 0.0, "parting_C1–F5_Å": 1.86, "bonded": "F to 1 Si"}, "after": {"eV_against_the_top_on_the_structures_mesh": -2.5, "parting_C1–F5_Å": 3.14, "bonded": "C to 1 Si; F to 1 Si"}}, "at_the_top": {"bonds_to_the_slab_Å": {"F5–Si(s)": [1.79]}, "own_bonds_Å": {"C1–H2": 1.09, "C1–H3": 1.09, "C1–H4": 1.09}, "bader_charge_e": -0.41, "bader_charges_e": {"C1": 0.11, "H2": 0.08, "H3": 0.08, "H4": 0.08, "F5": -0.76}, "work_function_eV": {"clean": 4.68, "with_it": 4.19}, "moment_of_the_cell_μB": 0.28, "largest_move_of_a_slab_atom_Å": 0.2, "wavenumbers_cm-1": "551i 27 37 73 103 135 331 710 728 1040 1372 1376 3019 3184 3207", "structure_Å": "C1 0.00 0.00 3.03; H2 -0.70 -0.56 2.40; H3 -0.40 0.58 3.85; H4 1.02 -0.36 3.10; F5 0.34 1.43 1.88; Si(s) 0.06 1.64 0.12"}}, "notes": ["No barrier was sought between the gas and its adsorbed state."], "run_times": ["a search for a fragment's poses with the learned potential PET-MAD (77 atoms): 214 s on 16 vCPUs (AMD EPYC).", "a search for a step's saddles with the learned potential PET-MAD (77 atoms): 928 s on 16 vCPUs (AMD EPYC).", "rev-vdW-DF2 search for a saddle and its ends in our DFT code, with the learned potential PET-MAD choosing the steps, 2 runs (77 atoms): 754 to 1,029 s each on 16 vCPUs (AMD EPYC).", "rev-vdW-DF2 relaxation of a slab in our DFT code (72 atoms): 25 s on 16 vCPUs (AMD EPYC).", "rev-vdW-DF2 single point on a slab in our DFT code, with a search for lower electronic states, 4 runs (72 to 77 atoms): 14 to 498 s each on 16 vCPUs (AMD EPYC).", "r²SCAN+rVV10 single point on a slab in our DFT code, with a search for lower electronic states, 3 runs (72 to 77 atoms): 85 to 407 s each on 16 vCPUs (AMD EPYC).", "optB88-vdW single point on a slab in our DFT code, with a search for lower electronic states, 3 runs (72 to 77 atoms): 27 to 278 s each on 16 vCPUs (AMD EPYC).", "RPBE single point on a slab in our DFT code, with a search for lower electronic states, 3 runs (72 to 77 atoms): 19 to 154 s each on 16 vCPUs (AMD EPYC).", "searches for saddles and their ends with a learned potential, and not DFT (77 atoms): 23 s on one shared H100.", "rev-vdW-DF2 force constants of an adsorbate by finite differences in our DFT code, 2 runs (77 atoms): 652 to 697 s each on 16 vCPUs (AMD EPYC)."]}